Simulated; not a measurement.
{"formula": "Ba2CaTe3", "space_group": "P-3m1", "property": "band gap under pressure", "method": {"name": "r²SCAN+rVV10, from cells of slightly less and more volume with the shape and atoms relaxed, at 0 K", "program": "dft", "known_error": "In our tests of r²SCAN on nine mostly stiff crystals without moments, the gap's dE/d ln V was on average 1.0 eV from the measured one and its dE/dP 7 meV per GPa, though a soft crystal's error per GPa can be many times that."}, "notes": ["The slopes leave out spin–orbit coupling, which can change them.", "The remaining notes are on the crystal's structure and ground state.", "The gap in r²SCAN+rVV10 is typically 20 to 30% too narrow, by our tests.", "With spin–orbit coupling a gap in r²SCAN+rVV10 is usually too narrow, so it needn't be nearer the real one than the gap without."], "structure": {"cell": {"a": 4.797, "c": 11.804}, "sites": [["Ba", "2d", "1/3", "2/3", 0.3227], ["Ca", "1a", 0, 0, 0], ["Te", "1b", 0, 0, 0.5], ["Te", "2d", "1/3", "2/3", 0.8551]], "relaxed_in": "r²SCAN+rVV10", "starting_structure": "a calculated one from the Open Quantum Materials Database"}, "values": {"gap_slope_with_pressure_meV_per_GPa": -65.5, "gap_slope_with_log_volume_eV": 2.3, "least_direct_gap_slope_with_log_volume_eV": 1.91, "hydrostatic_bulk_modulus_GPa": 35.0}, "ground_state": {"method": "r²SCAN+rVV10", "program": "dft", "energy_above_hull_meV_per_atom": 24, "band_gap_eV": 1.79, "band_gap_with_spin_orbit_eV": 1.55, "magnetic_order": "none"}, "notes_on_the_results": {"notes": ["With 2% less and more volume (steps of 0.02 in ln V), and the shape and atoms relaxed, the pressure changes by +0.73 and −0.67 GPa, which is a bulk modulus of 35.0 GPa. Each 1% of volume changes a by 0.35% and c by 0.30%.", "The r²SCAN+rVV10 gap changes by −47 meV when squeezed and by +45 meV when stretched, so dE/d ln V is 2.30 eV and dE/dP is −65.5 meV per GPa.", "The least direct gap changes by −39 meV when squeezed and by +37 meV when stretched, so its dE/d ln V is 1.91 eV and its dE/dP is −54.4 meV per GPa."]}, "run_times": {"this_property": ["r²SCAN+rVV10 relaxation in a fixed cell, 5 runs (6 atoms, 243 k-points): from 5 s (1 step) to 13 s (3 steps) on 16 vCPUs (Intel Xeon), summing to 43 s.", "r²SCAN+rVV10 single point with band energies, 3 runs (6 atoms, 50 k-points, bands at 15 k-points): 13 s each on 4 vCPUs (Intel Xeon), summing to 39 s.", "Together these used 14 vCPU-minutes."]}}